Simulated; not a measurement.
{"formula": "LiTiO2", "space_group": "P-1", "property": "a calculation that gave no result", "of": {"calculation": "magnetocrystalline anisotropy", "settings": {"functional": "r2SCAN", "self-consistent": false}}, "method": {"name": "magnetocrystalline anisotropy, for the crystal as relaxed in r²SCAN+U (U = 1.4 eV on Ti)", "program": "dft"}, "notes": ["The remaining notes are on the crystal's structure and ground state.", "r²SCAN+U can choose the wrong magnetic order, or give one to a crystal that really has none.", "A U can give moments to a compound with one d electron that really has none, as it does the metal SrVO₃, and VO₂, whose ions really pair.", "With a U, an order of the d orbitals can distort a crystal far more than it really does."], "caution": "The crystal's structure or ground state is in some doubt; see the notes after the results.", "structure": {"cell": {"a": 5.967, "b": 5.972, "c": 5.989, "alpha": 90.05, "beta": 119.78, "gamma": 119.75}, "sites": [["Li", "1a", 0, 0, 0], ["Li", "1b", 0, 0, 0.5], ["Li", "1d", 0.5, 0, 0], ["Li", "1e", 0.5, 0.5, 0], ["Ti", "1c", 0, 0.5, 0], ["Ti", "1f", 0.5, 0, 0.5], ["Ti", "1g", 0, 0.5, 0.5], ["Ti", "1h", 0.5, 0.5, 0.5], ["O", "2i", 0.0051, 0.2691, 0.2418], ["O", "2i", 0.0093, 0.7362, 0.265], ["O", "2i", 0.494, 0.7564, 0.2624], ["O", "2i", 0.4946, 0.7386, 0.7313]], "relaxed_in": "r²SCAN+U (U = 1.4 eV on Ti)", "starting_structure": "a calculated one from the Materials Project"}, "ground_state": {"method": "r²SCAN+U", "program": "dft", "energy_above_hull_meV_per_atom": 23, "magnetic_order": "ferrimagnetic"}, "notes_on_the_results": {"notes": ["The anisotropy is not settled, since in r²SCAN the spins don't keep the calculated order.", "The remaining notes are on the crystal's structure and ground state.", "The crystal's structure is within 0.1 Å of space group I4_1/a.", "The crystal's relaxation began in space group Fd-3m with 16 atoms in the primitive cell, and didn't keep that symmetry.", "The crystal lies 23 meV per atom above another structure of this formula, one from the Materials Project in space group C2/c.", "Against the structure on which the magnetic orders were first compared, the lowest one's relaxation strains the crystal by up to 1.2% and shifts atoms by up to 0.08 Å."]}, "run_times": {"this_calculation": ["r²SCAN single point with force-theorem magnetic anisotropy, stopped by an error (16 atoms, 5×5×5 k-mesh, spin-polarised): 46 s on 16 vCPUs (AMD EPYC).", "r²SCAN single point, 4 runs (16 atoms, spin-polarised): from 33 s (5×5×5 k-mesh) to 5.7 min (288 k-points) on 16 vCPUs (AMD EPYC), summing to 7.9 min.", "Together these used 2.3 vCPU-hours."]}}